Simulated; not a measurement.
{"formula": "SrMnO2Cl", "space_group": "Cmcm", "property": "magnetocrystalline anisotropy and orbital moments", "method": {"name": "r²SCAN with spin–orbit coupling, in the projected form, by second variation", "program": "dft", "known_error": "Our tests hardly cover such a crystal, and so don't give its error. r²SCAN has no unique form for spins that can tilt. On 60 random magnets with small cells, in the DFT code but with older PAW data and coarser k-meshes, the spin–orbit part in its multicollinear form, which we trust less, differed from the projected form's by a median of 21%, and had the other sign for 6. In the projected form, second variation came within 10% of self-consistent runs for 56 of the 58 of those that had both."}, "notes": ["Spin–orbit coupling is added to the collinear state by second variation. In r²SCAN the spin moments within atomic spheres are Mn ±3.12 μB. This calculation leaves out the U, so its moments and gap differ from the ground state's. Without spin–orbit coupling, and on a rough k-mesh, the gap is about 3.2 eV.", "None of the insulators with first-row d³ or high-spin d⁵ ions that we set against measurement had a measured anisotropy over 0.3 meV per magnetic atom. Where the calculated one was larger, PBE and r²SCAN have differed by as much as a factor of two or three.", "The anisotropy is for 0 K, and includes the dipolar energy. We haven't tested the orbital moments against measurements.", "The remaining notes are on the crystal's structure and ground state.", "In our tests on oxides, the gap in r²SCAN with a U missed measured ones by 0.5 eV on average, and was about as often too wide as too narrow.", "r²SCAN+U can choose the wrong magnetic order, or give one to a crystal that really has none."], "caution": "Some of these results are doubtful; see the notes after them.", "values": {"anisotropy_constant_MJ_per_m3": 1.01, "anisotropy_energy_meV_per_magnetic_atom": 0.58, "easy_axis": "b", "hard_axis": "c", "direction_is_clear_of_the_known_error": null, "orbital_moments_μB": {"spins along b": {"Mn": -0.016}, "spins along a": {"Mn": -0.001}}}, "structure": {"cell": {"a": 5.709, "b": 11.847, "c": 5.445}, "sites": [["Sr", "4c", 0, 0.1216, 0.25], ["Mn", "4c", 0, 0.4936, 0.25], ["O", "8e", 0.273, 0, 0], ["Cl", "4c", 0, 0.7414, 0.25]], "relaxed_in": "r²SCAN+U (U = 1.7 eV on Mn)", "starting_structure": "a calculated one from the Alexandria database"}, "ground_state": {"method": "r²SCAN+U", "program": "dft", "energy_above_hull_meV_per_atom": 0, "magnetic_order": "antiferromagnetic"}, "notes_on_the_results": {"notes": ["In the calculated order, spins are opposed in all of the Mn–Mn pairs at 2.73 Å. The real crystal's pattern can be another.", "These values may be far off, even in sign, since it is an insulator whose Mn has 4 of one spin's d orbitals, and none of the other's, over 80% full.", "The easiest direction comes out as b. Spins along a cost 0.58 meV per magnetic atom more, and along c, the hardest, 0.65. The barrier between the first two is K = 1.01 MJ/m³. The order has less symmetry than the crystal, and this is for the domain whose spins are reversed by the shortest step along [1 −1 0] and kept by that along [110].", "In meV per magnetic atom, the energy along a less that along b is made of +0.59 from spin–orbit coupling in second variation and −0.01 from the dipolar fields between the atoms (without a sample's shape). Half the change in each element's spin–orbit energy is Sr +0.00, Mn +0.59, O −0.01, Cl +0.00. That splits what two elements cause together equally between them, and would add up to the first part if second order were exact.", "Orbital moments are means over a site's atoms, projected on orthogonalised (Löwdin) atomic orbitals, in second variation, and positive where parallel to the atom's spin.", "The dipolar part is summed over the spin density of the run without spin–orbit coupling. It leaves out each atom's field on itself, taking an atom to be all the points that lie nearest to it. With touching spheres as the atoms, it would be +0.04 meV per magnetic atom, in place of −0.01.", "In its projected form, r²SCAN sees the spin density only along the direction that is being tested, so a tilt of the spins away from that direction has no exchange field.", "The finest k-mesh has 256 points, with a smearing of 0.05 eV. The directions are compared by their free energies at that smearing. The PAW data and the cutoff, of 594 eV, are the defaults of the DFT code."]}, "run_times": {"this_property": ["r²SCAN single point (20 atoms, 32 k-points, spin-polarised): 18 s on 4 vCPUs (Intel Xeon).", "NumPy and SciPy, dipolar sum over the spin density: 17 s on 4 vCPUs (Intel Xeon).", "r²SCAN single point with force-theorem magnetic anisotropy, continued from the converged state, 2 runs (20 atoms, 32 k-points, spin-polarised): 80 s and 3.6 min (256-point k-mesh for the non-self-consistent bands) on 4 vCPUs (Intel Xeon).", "Together these used 22 vCPU-minutes."]}}